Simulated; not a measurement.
{"formula": "CaHfSi2O7", "space_group": "C2", "property": "refractive index and optical absorption", "method": {"name": "r²SCAN by independent particles, moved to HSE06's gap, without excitons, local fields, phonons or spin–orbit coupling", "program": "dft", "known_error": "In our tests on 54 crystals with direct gaps over 1.2 eV, it missed the refractive index measured below the gap by 3% on average, while Abbe numbers were about a quarter too high, and absorption near the edge was often only half the measured."}, "notes": ["The onsets share the error of HSE06's gap. In our tests on 19 crystals other than halides to which it gave over 6 eV, HSE06 missed the measured gap, mostly an edge of absorption, by 0.65 eV on average, and was usually too narrow.", "The remaining notes are on the crystal's structure and ground state.", "The gap in r²SCAN is typically 20 to 30% too narrow, by our tests."], "structure": {"cell": {"a": 6.847, "b": 8.626, "c": 4.679, "beta": 101.55}, "sites": [["Ca", "2a", 0, 0, 0], ["Hf", "2a", 0, 0.6081, 0], ["Si", "4c", 0.2127, 0.2841, 0.4188], ["O", "2b", 0, 0.2288, 0.5], ["O", "4c", 0.1249, 0.7915, 0.2793], ["O", "4c", 0.1874, 0.4464, 0.2377], ["O", "4c", 0.2336, 0.6452, 0.7883]], "relaxed_in": "r²SCAN", "starting_structure": "a calculated one from the Open Quantum Materials Database"}, "values": {"refractive_index_at_long_wavelengths": 1.73, "electronic_permittivity": 2.98, "refractive_index_at_589_nm": 1.74, "refractive_index_at_589_nm_by_polarisation": {"at 6° from c": 1.72, "along b": 1.75, "nearly perpendicular to the bc plane": 1.76}, "birefringence_at_long_wavelengths": 0.044, "birefringence_at_589_nm": 0.046, "abbe_number": 62, "onset_of_direct_absorption_at_1_per_μm_eV": 7.34, "onset_above_band_gap_eV": 0.39, "onset_of_direct_absorption_at_10_per_μm_eV": 7.6, "direct_absorption_at_589_nm_per_μm": 0, "efficiency_of_an_ideal_solar_cell_0.5_μm_thick_by_direct_absorption_percent": 0.0}, "ground_state": {"method": "r²SCAN", "program": "dft", "energy_above_hull_meV_per_atom": 1, "magnetic_order": "none"}, "notes_on_the_results": {"notes": ["Every transition is moved up by 1.15 eV, which makes the least direct gap 6.95 eV, as in HSE06. That is also its band gap.", "The transition across r²SCAN's least direct gap, at Γ, is weak: its Kane energy 2|p|²/m is 0.32 eV, as a mean over polarisations. The first transition at that point whose mean Kane energy is 1 eV or more lies 1.01 eV higher.", "Direct absorption that is under 1 per μm, but can still matter in a thick piece, begins at the least direct gap of 6.95 eV.", "Some polarisation reaches 1 per μm at 7.31 eV, and at 7.48 eV all of them do, a spread of 0.18 eV. The first polarisation lies at 15° from c and the last at 40° from a, 76° apart.", "Up to 14 eV, the mean ε₂, smoothed, has peaks of 3.1 at 8.2 eV and 3.8 at 11.8 eV."]}, "run_times": {"this_property": ["HSE06 single point with band energies (11 atoms, 48 k-points, bands at 4 k-points): 19 s on 16 vCPUs (Intel Xeon).", "r²SCAN single point with independent-particle optics, 2 runs (11 atoms, 128 k-points): 21 s (1 k-point for the optics, 32 empty bands) and 3.1 min (43 empty bands) on 4 vCPUs (AMD EPYC).", "Together these used 19 vCPU-minutes."]}}